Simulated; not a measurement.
{"formula": "CaH2", "space_group": "Pnma", "property": "point defect", "of": {"defect": "interstitial Ca"}, "method": {"name": "r²SCAN supercell at one k-point, searched from several starting structures in PBEsol, corrected for its size, and set against HSE06's band edges", "program": "VASP 6.6.1, with our DFT code for the band edges and the permittivity, and pydefect 0.10.1 for the correction"}, "notes": ["Charges from +2 to −4 were calculated, in a supercell of 72 atoms whose images lie 9.6 Å apart. There, at one mean-value k-point, away from Γ, VASP relaxed 20 defect structures with PBEsol, and then, with r²SCAN, the best at each charge that the defect held. A relaxation stops, often at its first step in the second functional, once it is predicted to gain under 4 meV more in the first or 8 meV in the second, and that gain is counted. One that runs out of steps may have up to 50 meV left. The size correction (after Kumagai and Oba) uses a static permittivity of 10.5 to 11.1 by axis.", "The remaining notes are on the crystal's structure and ground state.", "The gap in r²SCAN is typically 20 to 30% too narrow, by our tests."], "caution": "Some of these results are doubtful; see the notes after them.", "structure": {"cell": {"a": 5.888, "b": 3.555, "c": 6.759}, "sites": [["Ca", "4c", 0.2392, 0.25, 0.1111], ["H", "4c", 0.3557, 0.25, 0.4278], ["H", "4c", 0.4737, 0.25, 0.8238]], "relaxed_in": "r²SCAN", "starting_structure": "a measured one from the Crystallography Open Database"}, "values": {"host_band_gap_eV": 4.05, "stable_charges": null, "transition_levels": [{"charges": "+2/+1", "above_valence_band_eV": 2.92, "below_conduction_band_eV": 1.13}, {"charges": "+1/0", "above_valence_band_eV": 3.15, "below_conduction_band_eV": 0.9}], "formation_energy_with_fermi_level_at_valence_band_top_eV": {"+2": -1.28, "+1": 1.64, "0": 4.79}, "formation_energy_with_fermi_level_in_mid_gap_eV": 2.77, "growth_for_these_energies": {"favours_the_defect": "most", "chemical_potentials_from_elements_at_0_K_eV": {"Ca": 0.0}, "in_equilibrium_with": ["elemental Ca"]}, "opposite_growth": {"chemical_potentials_from_elements_at_0_K_eV": {"Ca": -0.6}, "in_equilibrium_with": ["H₂ gas at 1000 K and 1 bar"], "adds_to_formation_energy_eV": 0.6}, "unpaired_electrons": {"+2": 0, "+1": 1, "0": null}, "capture_of_a_carrier": {"charge_before": 1, "captures": "hole", "zero_phonon_line_eV": 2.92, "relaxation_energy_eV": 0.53, "mean_phonon_energy_meV": 70, "huang_rhys_factor": null, "classical_barrier_to_nonradiative_capture_eV": 2.73, "emission_peak_if_radiative_eV": 2.4, "emission_width_at_300_K_eV": 0.48}}, "ground_state": {"method": "r²SCAN", "program": "our DFT code", "energy_above_hull_meV_per_atom": 0, "magnetic_order": "none"}, "notes_on_the_results": {"notes": ["Aligned by the mean electrostatic potential, HSE06's valence-band top lies 0.34 eV below r²SCAN's, and its conduction-band bottom 0.21 eV above r²SCAN's, whose gap is 3.50 eV with the supercell's settings. Unless it is said below, a deep level stays put while those edges move, so its depth changes by that edge's shift.", "At a charge of +2, it has 7 H at 2.00 to 2.28 Å, and one H atom has moved 1.2 Å away from it. At a charge of +1, with one unpaired electron and 51% of the atoms' spin on two Ca, it has 7 H at 2.03 to 2.47 Å, and one H atom has moved 1.0 Å away from it. At a charge of 0, it has 5 H at 2.03 to 2.20 Å, and one H atom has moved 0.7 Å away from it. At a charge of −1, with one unpaired electron and 63% of the atoms' spin on three Ca, it has 5 H at 2.05 to 2.19 Å, and one H atom has moved 0.8 Å away from it.", "At a charge of +1 the defect can capture a hole from the valence-band top, which frees 2.92 eV. The atoms then move, by 3.1 amu^½ Å in mass-weighted distance, and give 0.53 eV to phonons, so the emission peaks at 2.40 eV. Of that relaxation, 0.25 eV is the correction for the cell's size, mostly for the ions' polarisation beyond it. The motion and its forces are only those within the cell. By the forces that set off that motion, the phonons' mean energy is 70 meV, and so the Huang–Rhys factor is 7.5. That makes the band 0.45 eV wide at half its height in the cold, and 0.48 eV at 300 K. The two states' parabolas cross 2.7 eV up, which is the classical barrier to capture without light. Any error in HSE06's gap passes into these energies. Stiff modes rule the phonons' mean energy, and far softer ones the atoms' motion, so that Huang–Rhys factor can't be trusted. The hole is taken from its band's edge, though by this method it first traps itself in this crystal, by 0.31 eV, which would lower the zero-phonon line by as much. In our tests in GaN, this method's emission peaks were 0.15 to 0.9 eV too low.", "The spin isn't settled, since with two unpaired electrons the charge of 0 lies only about 0.03 eV higher than with none. At a charge of −1 the defect has more electrons than its kind usually holds. The extra electrons may be trapped on the host's atoms beside it, and no run shows whether they would be lower if trapped far away.", "A charge more negative than 0 would be unusual for this defect, and isn't counted. A separate search, for the crystal's doping limits, found this defect lower, with a formation energy at the valence-band top of −1.55 eV at a charge of +3. So which charges are stable isn't settled, nor is any level or energy that this undercuts. Whether a charge more negative than 0 is stable isn't known, since that turns on an energy that this method can't give.", "These numbers aren't settled, and are only for information. The charges that came out stable are +2, +1, 0 and −1. With the Fermi level at the valence-band top, the formation energy came out at 8.48 eV at a charge of −1 and 12.79 eV at −2. Counted from the valence-band top, the runs put the level (0/−1) at 3.69 eV.", "H₂ is taken as no richer than at 1000 K and 1 bar, and all else is at 0 K. With the Fermi level less than 0.64 eV above the valence-band top its energy is below zero, so it would form until it had pushed the Fermi level back.", "The charge +1 is stable by only 0.11 eV, which is within this method's error, so it may not be stable at all. Each charge's spin was chosen at a k-point that splits degenerate levels, and in PBEsol unless another came close there, so a higher one may be the true one. Only its likeliest places were calculated, so a lower one may have been missed. Only the nearest neighbours are listed, so longer bonds may be left out. HSE06 often makes so wide a gap too narrow, by a few tenths of an eV or, in the widest, by over 2 eV, so levels may lie further from one edge or both than is given, and one just inside the true gap may be missed. The edges' error also passes into the formation energies of charged states, and of those with a shallow or localised carrier.", "The remaining notes are on the crystal's structure and ground state.", "Only estimates put some other structures of this formula higher, so one may still be lower. They rest partly on a stored DFT result in VASP's r²SCAN, shifted by a fit to the scale of our DFT code's r²SCAN, and partly on a structure that a learned potential relaxed, and DFT didn't."], "on_the_method": {"known_error": "This sort of defect wasn't checked systematically, but donors' levels deeper than 0.1 eV were 0.4 eV from measured ones on average, and anion vacancies' 0.6 eV; formation energies were 0.5 eV off for Schottky and Frenkel pairs, nearly all in halides, and a like calculation of neutral oxygen vacancies was 0.8 eV off."}}, "run_times": {"this_property": ["Our DFT code, r²SCAN single point (12 atoms, 60 k-points): 5 s on 4 vCPUs (AMD EPYC).", "Our DFT code, HSE06 single point with band energies (12 atoms, 54 k-points, bands at 5 k-points): 27 s on 16 vCPUs (AMD EPYC).", "Our DFT code, r²SCAN single point with band energies (12 atoms, 160 k-points, bands at 4 k-points): 8 s on 4 vCPUs (AMD EPYC).", "Our DFT code, r²SCAN DFPT Γ-point phonons, permittivity and Born charges with their ground state (12 atoms, 60 k-points, further k-points of its own for the field's response): 12 s on 16 vCPUs (AMD EPYC).", "pydefect, finite-size charge corrections, 23 runs: 2 to 3 s each on 4 vCPUs (AMD EPYC), summing to 54 s.", "Its runs, timed or not, include those on the perfect crystal, and any on an element, but not those behind its hull of competing phases."]}}